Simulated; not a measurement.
{"formula": "Ti3SiC2", "space_group": "P6_3/mmc", "property": "the elastic constants, and the bulk, shear and Young's moduli", "method": {"name": "small strains, starting from the crystal as relaxed in MS2", "program": "VASP 6.6.1", "run_in": "MS2", "as_run": ["VASP strained the relaxed crystal, in MS2."], "in_general": "The cell is strained slightly along each independent direction, its atoms are relaxed, and the elastic constants are read from the stresses, in the ground state's own method and magnetic order. The moduli are Hill's means for a dense polycrystal at 0 K. They say how a perfect crystal gives at first, and nothing of when it yields or breaks. Our DFT code, VASP or ABINIT gives the forces and stresses, and our own scripts fit the constants to them. Outside our DFT code they also relax the atoms, and they correct VASP's stress for its cutoff."}, "notes": ["VASP strained the relaxed crystal, in MS2."], "values": {"bulk_modulus_in_GPa": 197, "shear_modulus_in_GPa": 152, "Young's_modulus_in_GPa": 363}, "structure": {"cell": {"a": 3.062, "c": 17.651}, "sites": [["Ti", "2a", 0, 0, 0], ["Ti", "4f", "1/3", "2/3", 0.135], ["Si", "2b", 0, 0, 0.25], ["C", "4f", "1/3", "2/3", 0.5723]], "relaxed_in": "MS2", "starting_structure": "a measured one from the Crystallography Open Database"}, "notes_on_the_results": {"notes": ["Elastic constants in GPa (atoms relaxed under strains of about 2%, x along a and y in the plane of a and b): C₁₁ = 391, C₁₂ = 91.1, C₁₃ = 107, C₃₃ = 383, C₄₄ = 164.", "A polycrystal, by Hill's mean: bulk modulus 197 GPa, shear modulus 152 GPa, Young's modulus 363 GPa, Poisson's ratio 0.19."]}, "run_times": {"this_calculation": ["The learned potential PET-OMat, finite-difference Hessian to precondition DFT's relaxation, 4 runs (12 atoms): 9 to 10 s each on 4 vCPUs (AMD EPYC), summing to 38 s.", "VASP, MS2 relaxation in a fixed cell for the elastic constants, 2 runs (12 atoms, 1,444 k-points, 3 steps): 11 min each on 16 vCPUs (AMD EPYC).", "VASP, MS2 relaxation in a fixed cell for the elastic constants, 2 runs (12 atoms, 1,444 k-points): 34 min (3 steps) and 41 min (4 steps) on 32 vCPUs (AMD EPYC).", "Together these used 46 vCPU-hours."]}}